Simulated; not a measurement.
{"formula": "La2Cr2C3", "space_group": "C2/m", "property": "altermagnetism and spin splitting", "method": {"name": "r²SCAN", "program": "dft", "known_error": "Its classing of a given order agreed with a second analysis for all 137 antiferromagnets in our tests, so it is as sure as the calculated order and structure."}, "notes": ["In the calculated order, spins are opposed in all of the Cr–Cr pairs at 2.56 Å and in none at 3.54 Å. The real crystal's pattern can be another.", "The remaining notes are on the crystal's structure and ground state.", "r²SCAN puts the magnetic metals Cr, Fe and Co too low in energy beside many of their compounds, so one that has been made can seem unstable, most of all where that element is among its competing phases.", "r²SCAN can give a metal moments that are too large, or that the real one lacks, and can choose the wrong order."], "structure": {"cell": {"a": 10.499, "b": 3.538, "c": 6.653, "beta": 122.26}, "sites": [["La", "4i", 0.4259, 0, 0.6657], ["Cr", "4i", 0.1993, 0, 0.0783], ["C", "2a", 0, 0, 0], ["C", "4i", 0.2069, 0, 0.7822]], "relaxed_in": "r²SCAN", "starting_structure": "a calculated one from the Alexandria database"}, "values": {"is_altermagnet": false, "largest_spin_moment_within_a_sphere_μB": 0.91}, "ground_state": {"method": "r²SCAN", "program": "dft", "energy_above_hull_meV_per_atom": 42, "magnetic_order": "antiferromagnetic"}, "notes_on_the_results": {"notes": ["It isn't an altermagnet, since a translation takes one spin's atoms to the other's, which makes the two spins' bands the same at every k-point. None of the orders that were searched is one.", "The remaining notes are on the crystal's structure and ground state.", "Another structure of this formula, one built by analogy with a form of Sm₂Cr₂C₃, in space group C2/m too but with its atoms arranged differently, lies 21 meV per atom below the crystal."]}}